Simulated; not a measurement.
{"formula": "Li3Cr3GeO8", "space_group": "R-3m", "property": "orbital make-up of the electronic states", "method": {"name": "r²SCAN+U (U = 1 eV on Cr), with Löwdin's projections of the states", "program": "our DFT code", "known_error": "In our tests on eleven compounds of Cr to Ni, VASP's U, which acts on other orbitals than our DFT code's, gave the d states 1 to 9 points more of the valence edge, in one made the lowest empty state another band's, and moved the d states' centre up by up to 0.4 eV and the anion's p down by up to 0.6 in the five where those were compared, while another choice of orbitals often changes a share by 10 to 60% of itself."}, "notes": ["Our DFT code projects the states on free atoms' orbitals, made orthogonal by Löwdin's method, and our own script averages over energy, so counts and shares are approximate.", "A shell's centre is the mean energy of the middle 80% of its filled states, over all its element's atoms, and its marks are the means around their 10% and 90% points. Its count includes its share of the bonds, so a formally empty shell has one too.", "What a shell has below the lowest energy that is counted, as in the 2s bands of N, O and F, is left out, so its count can be short.", "Energies are from the valence-band top, and states are counted down to −12 eV, or −17 for Ge 4s. A shell may have gaps between its marks, so its centre is a mean and needn't be a level. Weight in a distant band can pull a mark far out, and the centre too.", "The U lowers the filled states of the shell that it acts on and raises the empty ones, so these figures depend on its size.", "The shares of the highest filled and the lowest empty state are means over any states that are degenerate with them. Those within 0.3 eV can differ, since a flatter band nearby can outweigh that state.", "The rest of the states lies in shells that aren't named, such as most elements' outer s, or in no orbital, as between the atoms. Most metals' empty p shells aren't projected on, so their neighbours' counts and shares take in part of that weight.", "The remaining notes are on the crystal's structure and ground state.", "In our tests on oxides, the gap in r²SCAN with a U missed measured ones by 0.5 eV on average, and was about as often too wide as too narrow.", "r²SCAN+U can choose the wrong magnetic order, or give one to a crystal that really has none."], "caution": "The crystal's structure or ground state is in some doubt; see the notes after the results.", "structure": {"cell": {"a": 5.802, "c": 14.484}, "sites": [["Li", "9d", 0.5, 0, 0.5], ["Cr", "9e", 0.5, 0, 0], ["Ge", "3a", 0, 0, 0], ["O", "6c", 0, 0, 0.2587], ["O", "18h", 0.1581, 0.8419, 0.0714]], "relaxed_in": "r²SCAN+U (U = 1 eV on Cr)", "starting_structure": "a calculated one from the Alexandria database"}, "values": {"filled_shells": {"Cr 3d": {"electrons_per_atom": 4.1, "centre_eV": -2.14, "lower_mark_eV": -5.4, "upper_mark_eV": -0.3}, "Ge 4s": {"electrons_per_atom": 0.6, "centre_eV": -7.75, "lower_mark_eV": -8.3, "upper_mark_eV": -3.9}, "Ge 4p": {"electrons_per_atom": 0.9, "centre_eV": -5.35, "lower_mark_eV": -6.0, "upper_mark_eV": -2.6}, "O 2p": {"electrons_per_atom": 5.1, "centre_eV": -3.4, "lower_mark_eV": -5.7, "upper_mark_eV": -1.4}}, "shares_within_0.3_eV_of_the_valence_band_top_percent": {"Cr 3d": 64, "O 2p": 33, "the rest": 3}, "shares_within_0.3_eV_of_the_conduction_band_bottom_percent": {"Cr 3d": 74, "O 2p": 16, "Ge 4s": 1, "Ge 4p": 1, "the rest": 8}, "shares_of_the_highest_filled_state_percent": {"Cr 3d": 60, "O 2p": 36, "the rest": 3}, "shares_of_the_lowest_empty_state_percent": {"Cr 3d": 75, "O 2p": 14, "Ge 4p": 1, "the rest": 10}}, "ground_state": {"method": "r²SCAN+U", "program": "our DFT code", "energy_above_hull_meV_per_atom": 22, "magnetic_order": "antiferromagnetic", "kind_of_order_is_decided_in_this_method": false}, "notes_on_the_results": {"notes": ["The remaining notes are on the crystal's structure and ground state.", "The magnetic order is undecided, since the lowest states are too close to rank with confidence.", "In rougher runs, whose k-points may differ, another magnetic order lies only 0.8 meV per Cr above the one that is given, and has a gap in r²SCAN+U that is about 0.3 eV narrower.", "A non-collinear magnetic order, of which none was calculated, is likely to be lower.", "In its magnetic order, a distortion shifts atoms by up to 0.02 Å, which is averaged out in the structure that is given."]}, "run_times": {"this_property": ["Our DFT code, r²SCAN+U single point with density of states (30 atoms, 75 k-points, 700-point k-mesh for the density of states, spin-polarised): 5.0 min on 16 vCPUs (Intel Xeon)."]}}